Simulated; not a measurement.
{"material": "amorphous Al₀.₅Si₀.₅O₁.₀₇N₀.₄₆ on GaN", "family": "amorphous insulators on GaN and silicon carbide", "design": {"channel": "GaN", "host": "Al", "guest": "Si", "share": 0.5, "nitrogen": 0.3}, "what": "one cell of amorphous Al₀.₅Si₀.₅O₁.₀₇N₀.₄₆", "formula": "Al25N23O53Si25", "method": "Quenched from the melt with the learned potential PET-MAD, which also gave the vibrations, and relaxed with its cell in r²SCAN (our DFT code). The gap with vibrations is from one snapshot, so its difference from the gap at rest is noisy. A gap is at Γ. It passes over one filled level for every 20 anions, and up to as many empty ones that are spread over fewer than ten atoms. The optical permittivity is from r²SCAN in VASP.", "check_against_measurements": {"summary": "Barriers for holes were compared with 18 photoemission values from three groups, mostly of simple oxides on GaN. A change of insulator within one group's values was 0.63 eV off, against 1.03 eV for predicting no change, but among the metal oxides alone it was hardly better than predicting no change. Barriers for electrons failed the same check (1.6 eV off, no better than no change), and oxynitrides, the interface's own dipole and the other properties are unchecked.", "properties": {"barrier for holes": {"bar": "missed, with an error in a change of 0.63 eV, where 0.5 was allowed and predicting no change gives 1.03", "least_change_taken_as_resolved": "0.65 eV"}}, "failed": {"barrier for electrons": "an error in a change of 1.63 eV, against a bar of 0.50 and 1.60 for predicting no change"}}, "known_limit": "Against 12 measured cases on GaN and SiC, ten of this method's conduction edges were within about 0.8 eV, as often high as low. MgO's was about 3 eV too low, and that of an oxide of Al and Ti 1.5 eV too high. So a change in the barrier for electrons between insulators was no better than predicting none.", "caveats": ["By our own rule, a cell is partly crystallised if its cations' strongest Bragg peak is over half a perfect crystal's. Glassy ones have 0.15 to 0.4 of it, and some lie between.", "The hybrid's gaps of these glasses can miss those of real films by about 2 eV either way. Silica's is 9.9 eV against a measured 8.9 (Afanas'ev and Stesmans, 2000), and MgO's barriers on GaN are 2.3 eV for holes and 0.1 for electrons, against a measured 1.2 and 2.8 (Supardan and colleagues, 2019)."], "quench_ps": 13.8, "partly_crystallised": false, "density_g_cm3": 2.561, "optical_permittivity_zz": 2.729, "gap_ev": {"r2scan": 3.585, "hse06": 4.54, "dielectric_dependent_pbe0": 6.337, "dielectric_dependent_pbe0_with_vibrations": 6.166}, "cations": {"Al": {"anions_around": 4.2, "median_bond_angstrom": 1.841}, "Si": {"anions_around": 3.96, "median_bond_angstrom": 1.665}}, "largest_force_left_ev_angstrom": 0.033, "structure_from_learned_potential": {"lattice_angstrom": [[11.857, 0.0, 0.0], [0.0, 11.857, 0.0], [0.0, 0.0, 11.857]], "sites_fractional": [["Al", 0.7646, 0.4869, 0.4148], ["Si", 0.279, 0.8647, 0.3786], ["Si", 0.5197, 0.1196, 0.3722], ["O", 0.7615, 0.9452, 0.7886], ["O", 0.0519, 0.6598, 0.0167], ["O", 0.1754, 0.7235, 0.7244], ["Al", 0.26, 0.6061, 0.7239], ["O", 0.4971, 0.4119, 0.633], ["N", 0.9, 0.7382, 0.8585], ["O", 0.8352, 0.0187, 0.0025], ["Si", 0.1364, 0.6806, 0.1237], ["Si", 0.7363, 0.0289, 0.9119], ["O", 0.9253, 0.4715, 0.3551], ["N", 0.6854, 0.3561, 0.4447], ["Si", 0.0638, 0.9955, 0.6177], ["Si", 0.881, 0.6456, 0.7536], ["Al", 0.3398, 0.5393, 0.3456], ["O", 0.3791, 0.6087, 0.6305], ["Si", 0.2931, 0.2997, 0.9913], ["O", 0.3774, 0.2815, 0.0991], ["Si", 0.4745, 0.5374, 0.5721], ["Si", 0.9267, 0.717, 0.0042], ["N", 0.8253, 0.7262, 0.6429], ["Al", 0.5911, 0.4755, 0.7384], ["N", 0.6088, 0.9552, 0.9277], ["N", 0.3239, 0.9802, 0.0307], ["O", 0.0816, 0.0322, 0.0401], ["O", 0.2496, 0.2261, 0.4031], ["Si", 0.9588, 0.0581, 0.3854], ["N", 0.8621, 0.2748, 0.6277], ["N", 0.0578, 0.1489, 0.3456], ["Si", 0.5194, 0.8736, 0.4604], ["N", 0.0119, 0.9121, 0.7269], ["O", 0.8436, 0.1208, 0.423], ["O", 0.5192, 0.9661, 0.1453], ["Si", 0.9893, 0.4334, 0.8404], ["O", 0.38, 0.3531, 0.8953], ["N", 0.6512, 0.1753, 0.6083], ["N", 0.4004, 0.7757, 0.0151], ["O", 0.3397, 0.4164, 0.268], ["O", 0.4727, 0.5087, 0.4375], ["Al", 0.1894, 0.5283, 0.9602], ["Si", 0.9766, 0.4847, 0.4861], ["O", 0.3293, 0.882, 0.2587], ["O", 0.7137, 0.4489, 0.0526], ["Si", 0.2735, 0.8457, 0.0038], ["Al", 0.593, 0.3133, 0.5684], ["Al", 0.1061, 0.2891, 0.3777], ["N", 0.0713, 0.375, 0.5155], ["Al", 0.3982, 0.6549, 0.1184], ["Al", 0.6612, 0.7211, 0.64], ["Si", 0.8238, 0.4157, 0.6598], ["O", 0.0315, 0.3238, 0.7753], ["O", 0.9358, 0.9755, 0.263], ["O", 0.596, 0.8063, 0.5443], ["O", 0.924, 0.4541, 0.1483], ["O", 0.3666, 0.6528, 0.2627], ["O", 0.5295, 0.5228, 0.8551], ["Al", 0.375, 0.002, 0.187], ["O", 0.2328, 0.1803, 0.9674], ["O", 0.3091, 0.5592, 0.8658], ["Al", 0.5284, 0.0807, 0.6142], ["Al", 0.8562, 0.6857, 0.4788], ["O", 0.6305, 0.0896, 0.3016], ["O", 0.5918, 0.6453, 0.177], ["O", 0.5404, 0.9713, 0.7079], ["Al", 0.2037, 0.104, 0.3267], ["Al", 0.6003, 0.5076, 0.1229], ["N", 0.5559, 0.3941, 0.2175], ["Al", 0.9547, 0.9747, 0.0779], ["Al", 0.8775, 0.8544, 0.7545], ["N", 0.7404, 0.848, 0.2444], ["O", 0.9309, 0.7726, 0.3565], ["O", 0.2392, 0.0916, 0.1842], ["O", 0.7319, 0.1517, 0.8545], ["Si", 0.0152, 0.4844, 0.2419], ["O", 0.1993, 0.3933, 0.013], ["Si", 0.1501, 0.8536, 0.7541], ["O", 0.1818, 0.8087, 0.1061], ["Al", 0.0171, 0.2651, 0.6427], ["Al", 0.0675, 0.7001, 0.3686], ["N", 0.4871, 0.2508, 0.4404], ["Si", 0.843, 0.4793, 0.0418], ["Si", 0.2048, 0.4412, 0.5485], ["O", 0.4073, 0.088, 0.307], ["O", 0.2318, 0.9911, 0.4213], ["Al", 0.7392, 0.225, 0.7299], ["O", 0.3023, 0.3455, 0.5633], ["Al", 0.6282, 0.9499, 0.245], ["Al", 0.5489, 0.3772, 0.3634], ["O", 0.0074, 0.6222, 0.4842], ["Al", 0.6581, 0.7207, 0.2859], ["N", 0.8483, 0.4947, 0.5448], ["Al", 0.773, 0.2181, 0.5019], ["O", 0.1996, 0.8611, 0.8853], ["O", 0.2323, 0.525, 0.4454], ["N", 0.3786, 0.1222, 0.5853], ["O", 0.1813, 0.4994, 0.6649], ["Si", 0.2108, 0.0724, 0.048], ["O", 0.8392, 0.6167, 0.0317], ["O", 0.552, 0.8392, 0.3338], ["Si", 0.4182, 0.4844, 0.9193], ["O", 0.0676, 0.1319, 0.6262], ["O", 0.998, 0.9741, 0.4931], ["O", 0.6232, 0.771, 0.7719], ["N", 0.1974, 0.9412, 0.6487], ["Si", 0.6183, 0.9031, 0.7944], ["N", 0.9294, 0.8227, 0.105], ["O", 0.5405, 0.0129, 0.4746], ["N", 0.0751, 0.6183, 0.239], ["Al", 0.3007, 0.9953, 0.5599], ["O", 0.2431, 0.6072, 0.0769], ["O", 0.5987, 0.5853, 0.6273], ["Al", 0.4844, 0.9102, 0.0124], ["O", 0.1018, 0.3867, 0.2704], ["O", 0.0838, 0.524, 0.8632], ["O", 0.9056, 0.4052, 0.9448], ["N", 0.4443, 0.5053, 0.0613], ["Si", 0.4236, 0.3934, 0.1642], ["O", 0.1844, 0.7751, 0.4022], ["Si", 0.8793, 0.8446, 0.2428], ["Si", 0.3506, 0.234, 0.5006], ["N", 0.8944, 0.5069, 0.753], ["O", 0.3807, 0.8663, 0.4838], ["N", 0.6985, 0.3772, 0.7161], ["N", 0.7336, 0.6356, 0.3941]]}, "structure_after_r2scan": {"lattice_angstrom": [[11.841, 0.153, -0.154], [0.153, 11.811, 0.162], [-0.154, 0.162, 11.812]], "sites_fractional": [["Al", 0.7592, 0.4874, 0.4145], ["Si", 0.2789, 0.8655, 0.3783], ["Si", 0.5177, 0.1215, 0.3709], ["O", 0.7614, 0.9411, 0.7933], ["O", 0.0602, 0.6548, 0.0185], ["O", 0.1666, 0.7207, 0.7227], ["Al", 0.2576, 0.6058, 0.7217], ["O", 0.4956, 0.4112, 0.637], ["N", 0.9083, 0.7363, 0.8555], ["O", 0.8309, 0.0178, 0.0088], ["Si", 0.1442, 0.6819, 0.1292], ["Si", 0.7327, 0.0252, 0.9148], ["O", 0.9284, 0.4739, 0.3533], ["N", 0.6822, 0.3571, 0.4476], ["Si", 0.0642, 0.9951, 0.6115], ["Si", 0.8874, 0.6431, 0.7535], ["Al", 0.3371, 0.5398, 0.3473], ["O", 0.3765, 0.6107, 0.6303], ["Si", 0.2878, 0.3065, 0.9941], ["O", 0.3752, 0.2834, 0.103], ["Si", 0.4731, 0.5387, 0.5748], ["Si", 0.9324, 0.716, 0.0029], ["N", 0.8271, 0.7253, 0.6407], ["Al", 0.5909, 0.4716, 0.7438], ["N", 0.6077, 0.9506, 0.9288], ["N", 0.3177, 0.9834, 0.0278], ["O", 0.077, 0.0358, 0.0354], ["O", 0.2472, 0.224, 0.4056], ["Si", 0.958, 0.0615, 0.3775], ["N", 0.8631, 0.2715, 0.6289], ["N", 0.0559, 0.1511, 0.338], ["Si", 0.5214, 0.8735, 0.4578], ["N", 0.0104, 0.9144, 0.7209], ["O", 0.843, 0.1251, 0.417], ["O", 0.5152, 0.9738, 0.1423], ["Si", 0.9895, 0.4294, 0.8428], ["O", 0.374, 0.357, 0.8978], ["N", 0.6547, 0.1712, 0.6075], ["N", 0.4024, 0.7793, 0.0192], ["O", 0.3505, 0.4157, 0.2743], ["O", 0.4712, 0.5106, 0.4403], ["Al", 0.1808, 0.5419, 0.9625], ["Si", 0.976, 0.4837, 0.4864], ["O", 0.3278, 0.886, 0.2587], ["O", 0.7185, 0.4529, 0.0562], ["Si", 0.2729, 0.8472, 0.0046], ["Al", 0.5941, 0.3138, 0.573], ["Al", 0.1033, 0.2871, 0.3821], ["N", 0.0719, 0.3722, 0.5192], ["Al", 0.4087, 0.6567, 0.1235], ["Al", 0.6635, 0.7174, 0.6437], ["Si", 0.8224, 0.4127, 0.6593], ["O", 0.0339, 0.32, 0.7792], ["O", 0.933, 0.9766, 0.2546], ["O", 0.5997, 0.8035, 0.5434], ["O", 0.9348, 0.4554, 0.1469], ["O", 0.3655, 0.6548, 0.2654], ["O", 0.5245, 0.5199, 0.8554], ["Al", 0.3719, 0.0062, 0.1849], ["O", 0.2263, 0.1898, 0.9669], ["O", 0.3034, 0.5661, 0.8674], ["Al", 0.5329, 0.0769, 0.6135], ["Al", 0.8541, 0.6852, 0.477], ["O", 0.6274, 0.0929, 0.2998], ["O", 0.5825, 0.646, 0.1742], ["O", 0.5426, 0.9627, 0.7059], ["Al", 0.2042, 0.1067, 0.3231], ["Al", 0.6014, 0.5055, 0.1232], ["N", 0.5612, 0.39, 0.2186], ["Al", 0.9556, 0.976, 0.0822], ["Al", 0.8791, 0.8542, 0.7509], ["N", 0.7378, 0.8485, 0.2353], ["O", 0.9294, 0.7724, 0.3558], ["O", 0.2353, 0.0962, 0.1801], ["O", 0.7263, 0.149, 0.8554], ["Si", 0.0211, 0.4877, 0.2446], ["O", 0.196, 0.4034, 0.0162], ["Si", 0.1476, 0.8518, 0.752], ["O", 0.1813, 0.8116, 0.1059], ["Al", 0.0191, 0.263, 0.6465], ["Al", 0.0687, 0.7004, 0.3726], ["N", 0.4853, 0.2497, 0.4409], ["Si", 0.8479, 0.4791, 0.0418], ["Si", 0.2051, 0.4378, 0.5502], ["O", 0.4041, 0.0904, 0.3057], ["O", 0.2316, 0.9916, 0.4209], ["Al", 0.7427, 0.2199, 0.7291], ["O", 0.3039, 0.3408, 0.5657], ["Al", 0.6276, 0.9555, 0.2416], ["Al", 0.5424, 0.3785, 0.3649], ["O", 0.0078, 0.6204, 0.4871], ["Al", 0.6546, 0.7236, 0.2802], ["N", 0.8482, 0.4929, 0.5429], ["Al", 0.7723, 0.2186, 0.5002], ["O", 0.1983, 0.8569, 0.8837], ["O", 0.2309, 0.5237, 0.4462], ["N", 0.3813, 0.116, 0.5858], ["O", 0.1843, 0.4958, 0.666], ["Si", 0.2049, 0.0775, 0.0438], ["O", 0.8444, 0.617, 0.0268], ["O", 0.5531, 0.843, 0.331], ["Si", 0.4133, 0.4873, 0.9207], ["O", 0.0705, 0.1316, 0.6183], ["O", 0.9988, 0.9743, 0.4859], ["O", 0.6304, 0.7632, 0.7771], ["N", 0.1977, 0.9372, 0.6465], ["Si", 0.621, 0.8956, 0.7985], ["N", 0.9339, 0.82, 0.1041], ["O", 0.5426, 0.0115, 0.4732], ["N", 0.0794, 0.6209, 0.2427], ["Al", 0.3026, 0.9912, 0.5615], ["O", 0.2498, 0.6098, 0.0805], ["O", 0.5977, 0.5839, 0.6309], ["Al", 0.4813, 0.9131, 0.0121], ["O", 0.1103, 0.389, 0.2767], ["O", 0.0775, 0.526, 0.8593], ["O", 0.9079, 0.4011, 0.9478], ["N", 0.4454, 0.5051, 0.0621], ["Si", 0.427, 0.393, 0.1654], ["O", 0.1852, 0.7765, 0.402], ["Si", 0.8771, 0.8434, 0.2377], ["Si", 0.3515, 0.2306, 0.5017], ["N", 0.8895, 0.503, 0.7536], ["O", 0.3839, 0.8634, 0.4834], ["N", 0.6984, 0.3732, 0.7147], ["N", 0.7325, 0.6369, 0.3897]]}, "run_times": ["r²SCAN and HSE06 on the channel's crystal in our DFT code (4 atoms): 11 s on 16 vCPUs (Intel Xeon).", "melt, quench and vibrations of the glass with PET-MAD, 6 runs (126 atoms): 1,967 to 2,327 s each on 4 vCPUs (Intel Xeon).", "r²SCAN relaxation of the glass in our DFT code, 6 runs (126 atoms): 115 to 253 s each on 16 vCPUs (AMD EPYC, Intel Xeon).", "levels of the glass in our DFT code, once with HSE06 and twice with dielectric-dependent PBE0, 6 runs (126 atoms): 173 to 290 s each on 16 vCPUs (AMD EPYC, Intel Xeon).", "melt and quench of the insulator on the channel with PET-MAD, 10 runs (307 atoms): 826 to 2,222 s each on 16 vCPUs (AMD EPYC, Intel Xeon).", "r²SCAN relaxation of the stack in our DFT code, 10 runs (397 atoms): 378 to 1,148 s each on 16 vCPUs (Intel Xeon)."]}